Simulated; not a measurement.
{"formula": "Li2CePuF8", "space_group": "I-4", "property": "refractive index and optical absorption", "method": {"name": "r²SCAN+U by independent particles, moved to HSE06's gap, without excitons, local fields, phonons or spin–orbit coupling", "program": "dft", "known_error": "We have no test on magnets, and in our tests on 54 other crystals with direct gaps over 1.2 eV, it missed the refractive index measured below the gap by 3% on average."}, "notes": ["Spin–orbit coupling, which is left out, splits a partly filled f shell, and may change the gap and this spectrum markedly.", "The onsets share the error of HSE06's gap. We have no test on such magnets, and in our tests on four magnetic dioxides of actinides HSE06 missed the measured gap by 0.3 eV on average.", "Coordinates of k are in the reciprocal axes of the conventional cell.", "The remaining notes are on the crystal's structure and ground state.", "A partly filled 5f shell has several states in r²SCAN, and a calculation can end in one that is up to 0.1 eV per atom above the lowest, with another gap and another ranking of the magnetic orders.", "r²SCAN puts the filled 5f levels of plutonium too high and the empty ones too low, so the real gap may be much wider than r²SCAN's, as it was by 1.5 to 2 eV in our tests of three dioxides.", "With spin–orbit coupling a gap in r²SCAN+U is usually too narrow, so it needn't be nearer the real one than the gap without.", "r²SCAN+U can choose the wrong magnetic order, or give one to a crystal that really has none."], "caution": "Some of these results are doubtful; see the notes after them.", "structure": {"cell": {"a": 5.284, "c": 11.448}, "sites": [["Li", "2a", 0, 0, 0], ["Li", "2c", 0, 0.5, 0.25], ["Ce", "2b", 0, 0, 0.5], ["Pu", "2d", 0, 0.5, 0.75], ["F", "8g", 0.1571, 0.2276, 0.3306], ["F", "8g", 0.1545, 0.7288, 0.9187]], "relaxed_in": "r²SCAN+U (U = 1 eV on Ce)", "starting_structure": "a calculated one from the Alexandria database"}, "values": {"refractive_index_at_long_wavelengths": 1.52, "electronic_permittivity": 2.3, "refractive_index_at_589_nm": 1.53, "refractive_index_at_589_nm_by_polarisation": {"across c": 1.52, "along c": 1.54}, "birefringence_at_long_wavelengths": 0.028, "birefringence_at_589_nm": 0.03, "abbe_number": 78, "onset_of_direct_absorption_at_1_per_μm_eV": 4.36, "onset_above_band_gap_eV": 0.65, "onset_of_direct_absorption_at_10_per_μm_eV": 6.88, "direct_absorption_at_589_nm_per_μm": 0, "efficiency_of_an_ideal_solar_cell_0.5_μm_thick_by_direct_absorption_percent": 0.1}, "ground_state": {"method": "r²SCAN+U", "program": "dft", "energy_above_hull_meV_per_atom": 40, "magnetic_order": "ferromagnetic", "kind_of_order_is_decided_in_this_method": false}, "notes_on_the_results": {"notes": ["Every transition is moved up by 2.71 eV, which makes the least direct gap 3.71 eV, as in HSE06. That is also its band gap.", "The transition across r²SCAN+U's least direct gap, at the zone-boundary point k = (0.5, 0.5, 0), is forbidden or nearly so: its Kane energy 2|p|²/m is under 0.01 eV. No transition at that point up to 3.0 eV higher has a mean Kane energy of 1 eV.", "Direct absorption that is under 1 per μm, but can still matter in a thick piece, begins at the least direct gap of 3.71 eV.", "Some polarisation reaches 1 per μm at 3.89 eV, and each has done so by 4.45 eV. But they don't all reach it at once until 4.67 eV. By axis, it is first reached at 4.44 eV across c and 4.10 eV along c.", "Up to 11 eV, the mean ε₂, smoothed by 0.1 eV, has peaks of 0.53 at 6.9 eV, 0.38 at 7.9 eV, 0.55 at 9.6 eV and 0.87 at 10.6 eV.", "The shift exceeds the gap that it corrects, so the strength of the absorption near the edge is uncertain. Where that absorption is strong, the index is uncertain too, even at long wavelengths. In a magnet one shift for all transitions is crude, and those within an ion's own shell, which colour many such crystals, are missing. Its magnetic order, with its orbitals, has less symmetry than the given structure, and so adds to any difference between polarisations. Domains, or warmth, would average that part out. With Pu, spin–orbit coupling could lower the edge by anything from almost nothing to about 1.2 eV, and no value from this spectrum is corrected for that. If p, d or f levels of Pu form a band edge, spin–orbit coupling mixes them, which can brighten a weak or forbidden transition, though not one that parity forbids, and can shrink the spread between polarisations. r²SCAN+U misplaces the f levels of Ce and Pu, so the transitions from or to them are unreliable.", "The order of its spins splits polarisations that the given structure makes alike, so the spread of the onsets is unsure, and the birefringence may owe something to that order.", "The remaining notes are on the crystal's structure and ground state.", "The ground state's moments on plutonium are the spins alone, without the orbital moments that spin–orbit coupling brings. The real moments on plutonium, and their order, may be quite different, or they may vanish.", "The magnetic order is undecided, since the lowest states are too close to rank with confidence.", "A distortion to a lower symmetry strains the crystal by up to 0.4% and shifts atoms by up to 0.03 Å, which is averaged out in the structure that is given."]}, "run_times": {"this_property": ["HSE06 single point with band energies, 2 runs (12 atoms, 48 k-points, bands at 6 k-points, spin-polarised): 8.2 to 14 min each on 16 vCPUs (Intel Xeon).", "PBEsol+U single point, 2 runs (12 atoms, 3×3×3 k-mesh, spin-polarised): 28 s to 3.9 min each on 4 vCPUs (Intel Xeon).", "PBEsol+U search for the lowest filling of the orbitals (12 atoms, 3×3×3 k-mesh, spin-polarised, light settings): 2.8 min on 4 vCPUs (Intel Xeon).", "r²SCAN+U single point with independent-particle optics, with its SCF unconverged, 2 runs (12 atoms, 294 k-points, spin-polarised): 7.4 min (60 empty bands) and 8.8 min (1 k-point for the optics, 40 empty bands) on 16 vCPUs (Intel Xeon).", "r²SCAN+U single point with independent-particle optics, 2 runs (12 atoms, 294 k-points, spin-polarised): 9.2 min (1 k-point for the optics, 40 empty bands) and 12 min (60 empty bands, k·p interpolation between the k-points) on 16 vCPUs (Intel Xeon).", "Together these used 16 vCPU-hours."]}}